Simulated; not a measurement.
{"formula": "Ba6IrO", "space_group": "P-31m", "property": "magnetic ground state among collinear orders", "method": {"name": "r²SCAN+rVV10", "program": "dft", "known_error": "On metals with no moment on V to Ni or in an f shell in our tests, it told rightly whether a magnet has a net moment or is an antiferromagnet in 4 of 7, gave moments to 7 of 18 that have no magnetic order, and made weak magnets' moments several times too large. Its competing phases and elements may have used any of our builds. Put on one zero, their energies agreed within 0.13 meV per atom in nine of ten, but about one magnetic run in fifty ended in another state."}, "notes": ["The moments are spins alone, and a site's is that within a sphere whose radius is about 0.4 of its atom's shortest bond.", "The values with spin–orbit coupling rest on a further run, with no atom moved and the spins started along c. All the others leave it out.", "The polarisation is averaged over about 0.1 eV.", "r²SCAN+rVV10 can give a metal moments that are too large, or that the real one lacks, and can choose the wrong order."], "caution": "Some of these results are doubtful; see the notes after them.", "structure": {"cell": {"a": 7.71, "c": 7.328}, "sites": [["Ba", "6k", 0.2884, 0, 0.2675], ["Ir", "1a", 0, 0, 0], ["O", "1b", 0, 0, 0.5]], "relaxed_in": "r²SCAN+rVV10", "starting_structure": "a calculated one from the Alexandria database"}, "values": {"magnetic_order": "ferromagnetic", "kind_of_order_is_decided_in_this_method": false, "net_moment_μB_per_formula_unit": 0.63, "magnetisation_T": 0.019, "site_moments_μB": {"Ir": -0.06}, "spin_polarisation_at_fermi_level_percent": 19, "with_spin_orbit": {"net_spin_moment_μB_per_formula_unit": 0.39}, "without_it_on_the_same_k_points": {"net_spin_moment_μB_per_formula_unit": 0.7}, "list_of_orders": [{"order": "parallel spins", "energy_meV_per_magnetic_atom": 0}, {"order": "no moments", "energy_meV_per_magnetic_atom": 54}]}, "ground_state": {"method": "r²SCAN+rVV10", "program": "dft", "energy_above_hull_meV_per_atom": 102}, "notes_on_the_results": {"notes": ["By their coarse meshes of k-points, the list's energies can be several meV off.", "The magnetic order is undecided, since no order with opposed spins was tried. The values are for parallel spins.", "This is the lowest state found from two collinear starts. The list's distances and energies, per Ir, are from rougher runs with fewer k-points, on the structure relaxed from parallel spins. With the two compared states relaxed and with the full k-points, the best other state lies 44 meV per Ir higher. Most of the moment lies outside the spheres of the atoms that count as magnetic, so these energies aren't couplings between those atoms' spins."]}}